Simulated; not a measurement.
{"series": "Core levels of the products of the adsorption of HF on bare oxides", "what_changes": "the oxide", "about": "These values are gathered from the members' own records, and the series may have further members that aren't given here. A pair of members is compared in the methods that have both. The methods disagree on it if two put it in opposite orders, each by more than any stated margin, and it's otherwise too close to tell if one is within that margin. Signs are counted likewise. A percentage is null where the mean size is within the margin. Agreement between methods doesn't show that they're right.", "quantities": [{"quantity": "F 1s binding energy from the clean face's vacuum level, in eV", "methods_and_checks": ["Plane-wave PAW DFT in VASP 6.6.1, as the difference of total energies with and without a core hole, corrected on a surface for the hole's periodic images. Each functional takes the same structure, which r²SCAN+rVV10 in our DFT code relaxed, mostly from a learned potential's proposal. Each element's binding energies are tied to one measured line, so the functionals' agreement on their size shows little, and it's their changes between members that test them. The runs have a frozen core, and on our test molecules r²SCAN's 2p shifts of Al, Si, P and S were on average 6 to 7% larger than all-electron PySCF's, by up to 0.6 eV, and some metals' were off by as large a share or more. A small shift whose initial- and final-state parts nearly cancel can be off by a larger one. A member with unlike atoms of an element gives the sort that its note names. Unless the quantity names an element, that atom can be of another element from one member to the next, as the one that binds comes first. Outside metals each face has its own zero, its vacuum level, so a change of binding energy between faces includes that of their potentials, and spectra wouldn't show it as it stands. Members can differ in their site and coverage, and their own records have the known errors."], "members": [{"member": "bare MgO(100)", "note": "1s of F, bonded to Mg of the surface; its sort is unchecked against measurements", "r²SCAN": 687.92, "HSE06": 687.76, "PBEsol": 688.03}, {"member": "bare α-Al₂O₃(0001)", "note": "1s of F, bonded to Al of the surface; its sort is unchecked against measurements", "r²SCAN": 689.57, "HSE06": 689.48, "PBEsol": 689.61}, {"member": "bare Cu₂O(111)", "note": "1s of F, bonded to Cu of the surface; its own record has a doubt; its sort is unchecked against measurements", "r²SCAN": 688.0, "HSE06": 687.84, "PBEsol": 688.13}, {"member": "bare wurtzite ZnO(10-10)", "note": "1s of F, bonded to 2 Zn of the surface; its sort is unchecked against measurements", "r²SCAN": 688.88, "HSE06": 688.77, "PBEsol": 688.9}, {"member": "bare β-Ga₂O₃(010)", "note": "1s of F, bonded to 2 Ga of the surface; its sort is unchecked against measurements", "r²SCAN": 691.4, "HSE06": 691.35, "PBEsol": 691.34}, {"member": "bare monoclinic ZrO₂(-111)", "note": "1s of F, bonded to Zr of the surface; its sort is unchecked against measurements", "r²SCAN": 689.01, "HSE06": 688.93, "PBEsol": 689.03}, {"member": "bare bixbyite In₂O₃(111)", "note": "1s of F, bonded to 2 In of the surface; its sort is unchecked against measurements", "r²SCAN": 688.73, "HSE06": 688.62, "PBEsol": 688.69}, {"member": "bare hexagonal La₂O₃(0001)", "note": "1s of F, bonded to 3 La of the surface; its own record has a doubt; its sort is unchecked against measurements. Its energy was slow to settle, as La₂O₃'s is without a hole too.", "r²SCAN": 688.0, "HSE06": 687.92, "PBEsol": 688.06}, {"member": "bare monoclinic HfO₂(-111)", "note": "1s of F, bonded to Hf of the surface; its sort is unchecked against measurements", "r²SCAN": 689.18, "HSE06": 689.09, "PBEsol": 689.23}], "agreement": {"margin": 0.1, "all methods": {"on_each_member's_sign": {"agree": 9, "disagree": 0}, "on_each_pair's_order": {"agree": 33, "disagree": 0, "too_close_to_tell": 3}}, "HSE06 against r²SCAN": {"on_each_member's_sign": {"agree": 9, "disagree": 0}, "on_each_pair's_order": {"agree": 33, "disagree": 0, "too_close_to_tell": 3}, "mean_difference": -0.103, "mean_absolute_difference_as_percent_of_the_mean_size": 0.0, "mean_absolute_difference_in_changes_between_members_as_percent_of_their_mean_size": 3.6}, "PBEsol against r²SCAN": {"on_each_member's_sign": {"agree": 9, "disagree": 0}, "on_each_pair's_order": {"agree": 33, "disagree": 0, "too_close_to_tell": 3}, "mean_difference": 0.0367, "mean_absolute_difference_as_percent_of_the_mean_size": 0.0, "mean_absolute_difference_in_changes_between_members_as_percent_of_their_mean_size": 6.2}}}, {"quantity": "shift from free HF's F bonded to H, in eV", "methods_and_checks": ["Plane-wave PAW DFT in VASP 6.6.1, as the difference of total energies with and without a core hole, corrected on a surface for the hole's periodic images. Each functional takes the same structure, which r²SCAN+rVV10 in our DFT code relaxed, mostly from a learned potential's proposal. Each element's binding energies are tied to one measured line, so the functionals' agreement on their size shows little, and it's their changes between members that test them. The runs have a frozen core, and on our test molecules r²SCAN's 2p shifts of Al, Si, P and S were on average 6 to 7% larger than all-electron PySCF's, by up to 0.6 eV, and some metals' were off by as large a share or more. A small shift whose initial- and final-state parts nearly cancel can be off by a larger one. A member with unlike atoms of an element gives the sort that its note names. Unless the quantity names an element, that atom can be of another element from one member to the next, as the one that binds comes first. Outside metals each face has its own zero, its vacuum level, so a change of binding energy between faces includes that of their potentials, and spectra wouldn't show it as it stands. Members can differ in their site and coverage, and their own records have the known errors."], "members": [{"member": "bare MgO(100)", "note": "1s of F, bonded to Mg of the surface; counted from free HF's F bonded to H; its sort is unchecked against measurements", "r²SCAN": -6.39, "HSE06": -6.55, "PBEsol": -6.28}, {"member": "bare α-Al₂O₃(0001)", "note": "1s of F, bonded to Al of the surface; counted from free HF's F bonded to H; its sort is unchecked against measurements", "r²SCAN": -4.74, "HSE06": -4.83, "PBEsol": -4.7}, {"member": "bare Cu₂O(111)", "note": "1s of F, bonded to Cu of the surface; counted from free HF's F bonded to H; its own record has a doubt; its sort is unchecked against measurements", "r²SCAN": -6.31, "HSE06": -6.47, "PBEsol": -6.18}, {"member": "bare wurtzite ZnO(10-10)", "note": "1s of F, bonded to 2 Zn of the surface; counted from free HF's F bonded to H; its sort is unchecked against measurements", "r²SCAN": -5.43, "HSE06": -5.54, "PBEsol": -5.41}, {"member": "bare β-Ga₂O₃(010)", "note": "1s of F, bonded to 2 Ga of the surface; counted from free HF's F bonded to H; its sort is unchecked against measurements", "r²SCAN": -2.91, "HSE06": -2.96, "PBEsol": -2.97}, {"member": "bare monoclinic ZrO₂(-111)", "note": "1s of F, bonded to Zr of the surface; counted from free HF's F bonded to H; its sort is unchecked against measurements", "r²SCAN": -5.3, "HSE06": -5.38, "PBEsol": -5.28}, {"member": "bare bixbyite In₂O₃(111)", "note": "1s of F, bonded to 2 In of the surface; counted from free HF's F bonded to H; its sort is unchecked against measurements", "r²SCAN": -5.58, "HSE06": -5.7, "PBEsol": -5.62}, {"member": "bare hexagonal La₂O₃(0001)", "note": "1s of F, bonded to 3 La of the surface; counted from free HF's F bonded to H; its own record has a doubt; its sort is unchecked against measurements. Its energy was slow to settle, as La₂O₃'s is without a hole too.", "r²SCAN": -6.31, "HSE06": -6.39, "PBEsol": -6.25}, {"member": "bare monoclinic HfO₂(-111)", "note": "1s of F, bonded to Hf of the surface; counted from free HF's F bonded to H; its sort is unchecked against measurements", "r²SCAN": -5.13, "HSE06": -5.22, "PBEsol": -5.08}], "agreement": {"margin": 0.1, "all methods": {"on_each_member's_sign": {"agree": 9, "disagree": 0}, "on_each_pair's_order": {"agree": 33, "disagree": 0, "too_close_to_tell": 3}}, "HSE06 against r²SCAN": {"on_each_member's_sign": {"agree": 9, "disagree": 0}, "on_each_pair's_order": {"agree": 33, "disagree": 0, "too_close_to_tell": 3}, "mean_difference": -0.104, "mean_absolute_difference_as_percent_of_the_mean_size": 2.0, "mean_absolute_difference_in_changes_between_members_as_percent_of_their_mean_size": 3.7}, "PBEsol against r²SCAN": {"on_each_member's_sign": {"agree": 9, "disagree": 0}, "on_each_pair's_order": {"agree": 33, "disagree": 0, "too_close_to_tell": 3}, "mean_difference": 0.0367, "mean_absolute_difference_as_percent_of_the_mean_size": 1.1, "mean_absolute_difference_in_changes_between_members_as_percent_of_their_mean_size": 6.2}}}, {"quantity": "shift from the substrate's own line, of a surface atom that the species has changed, in eV", "methods_and_checks": ["Plane-wave PAW DFT in VASP 6.6.1, as the difference of total energies with and without a core hole, corrected on a surface for the hole's periodic images. Each functional takes the same structure, which r²SCAN+rVV10 in our DFT code relaxed, mostly from a learned potential's proposal. Each element's binding energies are tied to one measured line, so the functionals' agreement on their size shows little, and it's their changes between members that test them. The runs have a frozen core, and on our test molecules r²SCAN's 2p shifts of Al, Si, P and S were on average 6 to 7% larger than all-electron PySCF's, by up to 0.6 eV, and some metals' were off by as large a share or more. A small shift whose initial- and final-state parts nearly cancel can be off by a larger one. A member with unlike atoms of an element gives the sort that its note names. Unless the quantity names an element, that atom can be of another element from one member to the next, as the one that binds comes first. Outside metals each face has its own zero, its vacuum level, so a change of binding energy between faces includes that of their potentials, and spectra wouldn't show it as it stands. Members can differ in their site and coverage, and their own records have the known errors."], "members": [{"member": "bare MgO(100)", "note": "2p3/2 of surface Mg bonded to 5 O, and to F of the species; its sort is unchecked against measurements", "r²SCAN": 0.61, "HSE06": 0.66, "PBEsol": 0.61}, {"member": "bare α-Al₂O₃(0001)", "note": "2p3/2 of surface Al bonded to 3 O, and to F of the species; its sort is unchecked against measurements", "r²SCAN": -0.1, "HSE06": -0.04, "PBEsol": 0.0}, {"member": "bare Cu₂O(111)", "note": "2p3/2 of surface Cu bonded to O, and to F of the species; its own record has a doubt; its sort is unchecked against measurements", "r²SCAN": -0.04, "HSE06": -0.07, "PBEsol": -0.02}, {"member": "bare wurtzite ZnO(10-10)", "note": "2p3/2 of surface Zn bonded to 3 O, and to F of the species; the mean of 1 at 0.29 and 1 at 0.79 in r²SCAN; its sort is unchecked against measurements", "r²SCAN": 0.54, "HSE06": 0.58, "PBEsol": 0.5}, {"member": "bare β-Ga₂O₃(010)", "note": "2p3/2 of surface Ga bonded to 3 O, and to F of the species; the mean of 1 at 0.27 and 1 at 1.07 in r²SCAN; its sort is unchecked against measurements", "r²SCAN": 0.67, "HSE06": 0.69, "PBEsol": 0.66}, {"member": "bare monoclinic ZrO₂(-111)", "note": "3d5/2 of surface Zr bonded to 6 O, and to F of the species; its sort is unchecked against measurements", "r²SCAN": 0.14, "HSE06": 0.14, "PBEsol": 0.13}, {"member": "bare bixbyite In₂O₃(111)", "note": "3d5/2 of surface In bonded to 5 O, and to F of the species; its sort is unchecked against measurements", "r²SCAN": 0.21, "HSE06": 0.22, "PBEsol": 0.21}, {"member": "bare hexagonal La₂O₃(0001)", "note": "1s of surface O bonded to H and 3 La; its own record has a doubt; its sort is unchecked against measurements. Its energy was slow to settle, as La₂O₃'s is without a hole too.", "r²SCAN": 2.73, "HSE06": 2.79, "PBEsol": 2.48}, {"member": "bare monoclinic HfO₂(-111)", "note": "4f7/2 of surface Hf bonded to 6 O, and to F of the species; its sort is unchecked against measurements", "r²SCAN": -0.04, "HSE06": -0.03, "PBEsol": -0.04}], "agreement": {"margin": 0.1, "all methods": {"on_each_member's_sign": {"agree": 6, "disagree": 0, "too_close_to_tell": 3}, "on_each_pair's_order": {"agree": 30, "disagree": 0, "too_close_to_tell": 6}}, "HSE06 against r²SCAN": {"on_each_member's_sign": {"agree": 6, "disagree": 0, "too_close_to_tell": 3}, "on_each_pair's_order": {"agree": 30, "disagree": 0, "too_close_to_tell": 6}, "mean_difference": 0.0244, "mean_absolute_difference_as_percent_of_the_mean_size": 5.5, "mean_absolute_difference_in_changes_between_members_as_percent_of_their_mean_size": 4.3}, "PBEsol against r²SCAN": {"on_each_member's_sign": {"agree": 6, "disagree": 0, "too_close_to_tell": 3}, "on_each_pair's_order": {"agree": 30, "disagree": 0, "too_close_to_tell": 6}, "mean_difference": -0.0211, "mean_absolute_difference_as_percent_of_the_mean_size": 8.5, "mean_absolute_difference_in_changes_between_members_as_percent_of_their_mean_size": 10.6}}}]}